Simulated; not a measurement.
{"formula": "Sr3Ca3As4P2", "space_group": "P-62m", "property": "quasiparticle band gap", "method": {"name": "G₀W₀ from r²SCAN, without phonons or spin–orbit coupling, but for the values that name the coupling", "program": "dft", "known_error": "In our tests on 44 semiconductors without heavy atoms, none an oxide, G₀W₀ from r²SCAN missed the measured band gap by 0.15 eV on average, and was more often too wide."}, "notes": ["For the gap with spin–orbit coupling, each band edge is moved as the coupling moves it in r²SCAN.", "The DFT code gives the quasiparticle levels, and our own scripts extrapolate them in plane waves and k-points and interpolate them onto a denser mesh of k-points."], "structure": {"cell": {"a": 7.951, "c": 6.034}, "sites": [["Sr", "3f", 0.3527, 0, 0], ["Ca", "3g", 0.6948, 0, 0.5], ["As", "4h", "1/3", "2/3", 0.2945], ["P", "2e", 0, 0, 0.1931]], "relaxed_in": "r²SCAN+rVV10", "starting_structure": "a calculated one from the Open Quantum Materials Database"}, "values": {"band_gap_eV": 1.12, "gap_type": "indirect", "valence_top_at": "Γ", "conduction_bottom_at": "A", "least_direct_gap_eV": 2.01, "least_direct_gap_at": "Γ", "numerical_error_eV": 0.06, "quasiparticle_weight_at_valence_top": 0.77, "quasiparticle_weight_at_conduction_bottom": 0.78, "gap_between_the_same_states_in_r²SCAN_eV": 0.41, "gap_between_the_same_states_with_bare_exchange_eV": 5.3, "band_gap_with_spin_orbit_eV": 1.05, "least_direct_gap_with_spin_orbit_eV": 1.95}, "ground_state": {"method": "r²SCAN+rVV10", "program": "dft", "energy_above_hull_meV_per_atom": 18, "band_gap_eV": 0.39, "magnetic_order": "none"}, "notes_on_the_results": {"notes": ["G₀W₀ starts from r²SCAN without rVV10, whose gap on this structure is 0.41 eV.", "On 72 k-points, with the screening and the empty bands cut off at 100 eV, G₀W₀'s gap is an unconverged 1.10 eV. Extrapolating the mesh, from 27 and 72 points, changes that by −0.04 eV. Extrapolating the basis, by runs with harder PAW files and cutoffs of up to 260 eV on a coarser mesh, and by a remainder that is fitted to higher cutoffs in small cells, changes it by +0.06 eV. The numerical error is about ±0.06 eV, mostly from the basis."]}, "run_times": {"this_property": ["G₀W₀@r²SCAN quasiparticle energies with their ground state, 3 runs (12 atoms): from 21 s (3×3×3 k-mesh, 815 bands, 100 eV screening cutoff) to 2.9 min (72 k-points, 815 bands, 100 eV screening cutoff) on 16 vCPUs (Intel Xeon), summing to 4.3 min.", "G₀W₀@r²SCAN quasiparticle energies with their ground state, 3 runs (12 atoms, 2 k-points): from 14 s (815 bands, 100 eV screening cutoff) to 66 s (1,655 bands, 165 eV screening cutoff) on 4 vCPUs (Intel Xeon), summing to 2.0 min.", "r²SCAN+rVV10 single point with band energies (12 atoms, 80 k-points, bands at 14 k-points): 23 s on 4 vCPUs (Intel Xeon).", "r²SCAN single point, 2 runs (12 atoms): 14 s (36 k-points) and 18 s (150 k-points) on 4 vCPUs (AMD EPYC).", "r²SCAN single point with band energies (12 atoms, 80 k-points, bands at 64 k-points): 14 s on 16 vCPUs (AMD EPYC).", "r²SCAN single point with band energies (12 atoms, 80 k-points, bands at 6 k-points): 15 s on 4 vCPUs (AMD EPYC).", "r²SCAN+SOC single point with band energies (12 atoms, 80 k-points, with a search for the band edges over many further k-points): 23 s on 16 vCPUs (Intel Xeon).", "r²SCAN single point with band energies (12 atoms, 80 k-points, bands at 1 k-point): 19 s on 4 vCPUs (Intel Xeon).", "Together these used 92 vCPU-minutes."]}}